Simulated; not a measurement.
{"formula": "Ta4AlC3", "space_group": "P6_3/mmc", "property": "relaxed structure and ground state", "method": {"name": "OFR2", "program": "VASP 6.6.1", "in_general": "The crystal is relaxed with density functional theory in VASP, a plane-wave PAW code, using OFR2, a meta-GGA functional that takes the density's Laplacian in place of the orbitals' kinetic energy, with spin. DFT starts from a learned potential's guess (PET-MAD or PET-OMat) where that lies near the starting structure, and from the starting structure too where the guess goes far. A few collinear magnetic orders are tried wherever a moment survives, and the relaxation keeps the starting symmetry unless such an order lowers it. All this is at 0 K, for perfectly ordered crystals, without zero-point energy, spin–orbit coupling, a Hubbard U or long-range dispersion forces. VASP gives the energies, forces and stresses, and our own optimiser moves the atoms and the cell, with the stress corrected for the finite cutoff. In our tests 14 of 17 magnets with up to four atoms gave a result, for 4 to 38 core-hours each, and most larger ones hadn't after three hours on 16 CPUs. Its stress missed its energy's slope by enough to move the volumes of elemental H, Mn and Fe by 4 to 5%, and its forces on Zr were noisy by up to 0.08 eV/Å. Two elements that it doesn't take here converged in it to energies that seem too low by over 0.1 eV per atom, and a compound could do the same.", "caveats": ["In our tests this functional took one or more elements, which it isn't run on, to energies that seem too low by over 0.1 eV per atom. A compound could do the same.", "Two forms have this group. This is α, of the Ti₄AlN₃ type, and β is calculated apart."]}, "structure": {"cell": {"a": 3.12, "c": 24.107}, "sites": [["Ta", "4e", 0, 0, 0.1579], ["Ta", "4f", "1/3", "2/3", 0.0553], ["Al", "2c", "1/3", "2/3", 0.25], ["C", "2a", 0, 0, 0], ["C", "4f", "1/3", "2/3", 0.6083]], "relaxed_in": "OFR2", "starting_structure": "a measured one from the Crystallography Open Database", "before_relaxation": {"space_group": "P6_3/mmc", "cell": {"a": 3.112, "c": 24.111}, "sites": [["Ta", "4e", 0, 0, 0.158], ["Ta", "4f", "1/3", "2/3", 0.0548], ["Al", "2c", "1/3", "2/3", 0.25], ["C", "2a", 0, 0, 0], ["C", "4f", "1/3", "2/3", 0.6079]]}}, "values": {"volume_Å3_per_atom": 12.7, "density_g_per_cm3": 12.86, "formation_energy_eV_per_atom": -0.644, "band_gap_eV": 0.0, "magnetic_order": "none"}, "measured": ["Measured at an unlisted temperature: a = 3.112 Å and c = 24.111 Å (Etzkorn et al., Inorganic Chemistry, 2007; COD 4307746). The relaxed volume is 0.5% larger. In the measured cell, the relaxed fractional coordinates put every atom within 0.02 Å of its measured place."], "notes_on_the_results": {"notes": ["Relaxed Ta₄AlC₃: space group P6_3/mmc, 16 atoms in the primitive cell, 12.70 Å³ per atom, 12.86 g/cm³", "Neighbours: Ta1 has 3 C at 2.16 Å, 3 Al at 2.86 Å and 9 Ta (3 at 3.06 and 6 at 3.12 Å). Ta2 has 6 C (3 at 2.21 and 3 at 2.24 Å) and 12 Ta (3 at 3.06, 6 at 3.12 and 3 at 3.22 Å) [TaC₆ octahedron]. Al has 6 Ta at 2.86 Å and 6 Al at 3.12 Å [anticuboctahedron]. C1 has 6 Ta at 2.24 Å. C2 has 6 Ta (3 at 2.16 and 3 at 2.21 Å).", "Formation energy: −0.644 eV per atom, from bcc Ta (space group Im-3m), fcc Al (space group Fm-3m) and graphite (space group P6_3/mmc).", "Magnetism: no moments. No lower state came from starting with parallel spins.", "Band gap (OFR2): none, so it is a metal. The density of states at the Fermi level, averaged over about 0.1 eV, is 0.35 per eV per atom."]}, "run_times": {"this_calculation": ["VASP, OFR2 single point, 3 runs (16 atoms, light settings): from 4.0 min (200 k-points) to 15 min (200 k-points, spin-polarised) on 4 vCPUs (AMD EPYC), summing to 29 min.", "VASP, OFR2 single point (16 atoms, 338 k-points): 6.2 min on 16 vCPUs (Intel Xeon).", "The learned potential PET-OMat, finite-difference Hessian to precondition DFT's relaxation (16 atoms): 14 s on 4 vCPUs (Intel Xeon).", "VASP, OFR2 relaxation (16 atoms, 200 k-points, 3 steps): 9.8 min on 16 vCPUs (AMD EPYC).", "VASP, OFR2 single point with band energies (16 atoms, 338 k-points, bands at 90 k-points): 7.5 min on 16 vCPUs (Intel Xeon).", "Together these used 8.2 vCPU-hours."]}}